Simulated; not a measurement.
{"formula": "Li4RhSiO6", "space_group": "C2", "property": "relaxed structure and formation energy", "method": {"name": "r²SCAN", "program": "dft", "known_error": "On oxides and halides in our tests, it missed measured formation enthalpies by 0.07 eV per atom and volumes by 1% on average. Its competing phases and elements may have used any of our builds. Put on one zero, their energies agreed within 0.13 meV per atom in nine of ten, but about one magnetic run in fifty ended in another state."}, "notes": ["A learned potential took the relaxation's first steps, and DFT finished it. No distortion of lower symmetry was looked for, except any that an order of spins or orbitals brings, so the crystal may be unstable against one.", "The hull is built from a list of measured and predicted phases of these elements, in the same method. Most of those were relaxed by a learned potential and then loosely by DFT, which in a few left the potential's cell as it was.", "In our tests the cohesive energies of 22 transition metals missed by 0.4 eV per atom on average, and a compound carries its elements' errors in proportion.", "A label such as Li1 counts that element's sites, in the structure's order.", "The formation energy is relative to bcc Li, fcc Rh, diamond Si and O₂ molecules.", "Our list of phases has no other structure of this formula, so none was compared.", "The calculation leaves out spin–orbit coupling, which is strong on Rh, and can change or remove the moments, and with them the order and any gap.", "r²SCAN can choose the wrong magnetic order, or give one to a crystal that really has none."], "caution": "Some of these results are doubtful; see the notes after them.", "structure": {"cell": {"a": 4.986, "b": 8.512, "c": 4.993, "beta": 110.18}, "sites": [["Li", "2a", 0, 0, 0], ["Li", "2a", 0, 0.3207, 0], ["Li", "2a", 0, 0.6649, 0], ["Li", "2b", 0, 0.1678, 0.5], ["Rh", "2b", 0, 0.8346, 0.5], ["Si", "2b", 0, 0.496, 0.5], ["O", "4c", 0.2166, 0.6492, 0.7206], ["O", "4c", 0.2235, 0.4898, 0.2819], ["O", "4c", 0.2299, 0.3504, 0.7239]], "relaxed_in": "r²SCAN", "before_relaxation": {"source": "a calculated one from the Open Quantum Materials Database", "space_group": "C2", "cell": {"a": 4.971, "b": 8.59, "c": 4.966, "beta": 109.92}, "sites": [["Li", "2a", 0, 0, 0], ["Li", "2a", 0, 0.3212, 0], ["Li", "2a", 0, 0.6617, 0], ["Li", "2b", 0, 0.1619, 0.5], ["Rh", "2b", 0, 0.8289, 0.5], ["Si", "2b", 0, 0.4941, 0.5], ["O", "4c", 0.2196, 0.6462, 0.7251], ["O", "4c", 0.2239, 0.491, 0.2805], ["O", "4c", 0.2307, 0.347, 0.7253]]}}, "values": {"formation_energy_eV_per_atom": -2.114, "energy_above_hull_meV_per_atom": 47, "cohesive_energy_eV_per_atom": 4.9, "band_gap_eV": 0.05, "gap_is_direct": true, "least_direct_gap_eV": 0.05, "density_g_per_cm3": 4.25, "volume_Å3_per_atom": 8.29, "magnetic_order": "ferromagnetic", "kind_of_order_is_decided_in_this_method": false, "net_moment_μB_per_formula_unit": 1.0, "dimensions_of_bonding": 3, "is_polar": true, "nearest_neighbours_Å": {"Si–O": 1.79, "Rh–O": 1.95, "Li–O": 2.01}, "neighbours": {"Li1, Li2 and Li3": "6 O at 2.01 to 2.29 Å [LiO₆ octahedron, uneven bonds, angles 76 to 103°]", "Li4": "6 O (2 at 2.02 and 4 at 2.08 Å) [LiO₆ octahedron, angles 77 to 97°]", "Rh": "6 O (2 at 1.95, 2 at 2.01 and 2 at 2.03 Å) [RhO₆ octahedron, angles 77 to 97°]", "Si": "6 O (2 at 1.79 and 4 at 1.81 Å) [SiO₆ octahedron]", "O1, O2 and O3": "1 Si at 1.79 to 1.81 Å, 1 Rh at 1.95 to 2.03 Å and 4 Li at 2.01 to 2.29 Å"}, "shortest_distances_of_other_pairs_Å": {"Li–Li": 2.73, "Li–Si": 2.79, "Li–Rh": 2.84, "Rh–Si": 2.85}, "lowest_mixture_of_other_formulas": [{"formula": "Li2RhO3", "space_group": "C2/m", "share_of_atoms": 0.5, "formation_energy_eV_per_atom": -1.586, "structure_is_from": "the Materials Project"}, {"formula": "Li2SiO3", "space_group": "Cmc2_1", "share_of_atoms": 0.5, "formation_energy_eV_per_atom": -2.734, "structure_is_from": "the Materials Project"}], "energy_above_that_mixture_meV_per_atom": 47}, "notes_on_the_results": {"notes": ["Through their 6 O, Li1 to Li3 each share edges with 8 Li, 2 Rh and 2 Si, and corners with 2 Li (Li–O–Li 167 to 169°), 2 Rh and 2 Si. Through its 6 O, Li4 shares edges with 6 Li, 3 Rh and 3 Si, and corners with 6 Li (Li–O–Li 167 to 169°). Through its 6 O, Rh shares edges with 9 Li and 3 Si, and corners with 6 Li. Through its 6 O, Si shares edges with 9 Li and 3 Rh, and corners with 6 Li.", "The magnetic order is undecided, since the lowest states are too close to rank with confidence.", "The gap depends on the order: in r²SCAN and on the same k-points, another state, with opposed spins and no net moment, has a gap of 0.27 eV.", "The band gap is direct, at the zone-boundary point k = (0, 1, 0). Both edges of the gap belong to the minority spin. Here k is in the reciprocal axes of the conventional cell.", "Without a U, the gap in r²SCAN of a compound with moments on an open d shell can be several times too narrow."]}, "run_times": {"relaxation_and_ground_state": ["The learned potential PET-MAD, first guess at the structure, which DFT may not use (12 atoms): 14 s on 4 vCPUs (AMD EPYC).", "r²SCAN single point, 2 runs (12 atoms): 11 s (256 k-points, light settings) and 19 s (100 k-points, spin-polarised) on 4 vCPUs (Intel Xeon).", "r²SCAN single point, 14 runs: from 5 s (12 atoms, 288 k-points, spin-polarised, light settings) to 42 s (24 atoms, 500 k-points, spin-polarised) on 16 vCPUs, summing to 4.5 min.", "r²SCAN relaxation, 2 runs (12 atoms, 448 k-points): 16 s (7 steps) and 42 s (spin-polarised, 8 steps) on 16 vCPUs (Intel Xeon).", "r²SCAN single point with band energies, 2 runs (12 atoms, 10×10×10 k-mesh, spin-polarised): 42 s (bands at 17 k-points) and 50 s (bands at 632 k-points) on 16 vCPUs (Intel Xeon).", "Together these used 1.9 vCPU-hours."]}}